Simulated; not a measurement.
{"material": "amorphous Nb₅₀Ta₅₀ oxide", "nominal_atomic_percent": {"Nb": 14.29, "O": 71.43, "Ta": 14.29}, "how_its_cells_were_made": "The learned potential PET-MAD-S 1.6 cooled 6 melts of about 98 atoms (starting temperature 4000 to 4400 K) at 89 to 98 K/ps, with its pressure corrected to DFT's, to 45% of their starting temperature, and then to 300 K in a few ps. VASP, in r²SCAN+rVV10 without spin, then relaxed each glass's atoms and volume at 0 K. Springs kept the hot anions from pairing. So fast a quench leaves more disorder than a real glass has, and the composition may really crystallise or unmix.", "cell": "Number 2 of 6. One cell's values scatter about the glass's.", "atoms_in_the_cell": {"Nb": 14, "O": 70, "Ta": 14}, "structure": {"method": "A learned potential's quench, last relaxed in r²SCAN+rVV10 by our DFT code.", "cubic_cell_side_angstrom": 11.095, "positions_angstrom": {"Nb": [[2.07, 2.06, 3.56], [3.24, 4.41, 1.22], [6.49, 3.2, 4.81], [7.56, 6.55, 7.7], [10.25, 0.72, 2.16], [9.88, 5.05, 9.19], [4.22, 0.05, 6.1], [8.56, 5.97, 4.2], [1.14, 8.93, 6.39], [5.02, 4.89, 7.56], [1.61, 5.34, 7.64], [10.5, 9.14, 9.5], [8.38, 1.99, 7.85], [8.26, 9.11, 3.19]], "O": [[1.1, 7.84, 1.86], [5.64, 6.36, 8.45], [3.05, 4.32, 8.42], [1.64, 4.43, 5.83], [7.13, 1.06, 8.85], [9.76, 2.74, 2.0], [2.42, 9.85, 0.9], [6.34, 7.11, 10.93], [7.3, 2.42, 6.27], [5.12, 10.62, 1.33], [6.99, 10.54, 3.23], [4.96, 5.0, 1.76], [4.02, 8.35, 10.68], [8.37, 0.03, 6.93], [4.41, 10.37, 4.26], [1.74, 1.32, 0.25], [0.51, 10.6, 9.73], [8.66, 3.68, 8.6], [0.8, 8.31, 4.7], [7.1, 7.63, 3.72], [10.0, 1.37, 8.65], [8.81, 4.03, 4.77], [8.22, 6.72, 5.76], [4.81, 3.91, 5.59], [0.66, 5.61, 9.26], [1.47, 3.58, 1.6], [10.55, 5.71, 4.84], [3.86, 1.43, 7.39], [2.61, 1.25, 5.01], [10.17, 0.88, 0.32], [8.97, 9.63, 4.85], [2.64, 6.02, 0.54], [6.19, 9.79, 9.91], [6.42, 2.25, 3.18], [9.57, 5.25, 0.07], [3.66, 1.31, 2.35], [3.25, 3.68, 3.41], [8.83, 9.96, 9.29], [10.87, 3.32, 10.39], [8.01, 5.98, 9.58], [4.93, 7.91, 2.02], [3.64, 3.35, 10.92], [7.32, 8.39, 7.68], [9.35, 0.99, 3.87], [1.17, 8.11, 10.04], [0.27, 10.68, 5.89], [3.55, 5.86, 6.61], [6.76, 4.99, 4.0], [10.78, 8.85, 7.69], [2.02, 6.0, 3.71], [0.94, 0.71, 2.7], [9.65, 7.89, 10.77], [5.29, 3.35, 8.62], [5.61, 10.43, 7.07], [9.52, 6.36, 7.86], [0.48, 2.94, 4.17], [5.29, 1.37, 5.03], [9.69, 10.03, 2.2], [10.75, 5.47, 2.32], [2.79, 9.82, 6.54], [9.57, 7.51, 3.29], [4.57, 6.32, 4.19], [7.57, 8.65, 1.25], [10.97, 4.28, 7.41], [6.8, 4.99, 6.8], [1.51, 7.16, 7.09], [1.74, 2.08, 8.85], [4.07, 0.83, 10.11], [9.89, 2.13, 6.23], [7.73, 5.98, 1.95]], "Ta": [[3.28, 5.09, 4.83], [5.79, 6.42, 2.76], [9.67, 0.2, 5.55], [10.62, 3.84, 5.52], [5.68, 8.84, 0.42], [3.64, 2.36, 9.02], [3.26, 0.39, 0.67], [0.28, 1.45, 9.92], [5.42, 0.47, 3.21], [10.73, 4.0, 1.15], [2.3, 7.98, 0.32], [0.42, 6.94, 3.33], [7.14, 10.22, 8.37], [8.17, 6.85, 0.29]]}}, "density": {"method": "The volume that VASP's r²SCAN+rVV10 gave after the learned potential's quench.", "known_error": "It was 4% from the measured density (root mean square) in 45 oxide glasses and dense films.", "g_per_cm3": 6.02}, "thermal_conductivity": {"method": "Calculated by the harmonic theory of Allen and Feldman, in r²SCAN+rVV10 without spin, by our plane-wave PAW DFT code. That relaxed the cell's atoms again at its volume, to 0.003 eV/Å, and found its force constants by perturbation theory, at 500 eV and Γ. They were interpolated to 4×4×4 wavevectors, with the long-ranged forces of the Born charges. A mode's diffusivity sums its couplings to the others by the heat flux, and we gave that sum's delta function a Gaussian's standard deviation of 1.1 meV, which is four spacings of the lower half of the modes. The modes have Bose–Einstein statistics, and the structure is frozen at every temperature. Anharmonicity, the long free paths of sound waves, any electrons' heat and a film's interfaces are left out.", "known_error": "It usually reads low, and it failed its check on films. For about 55 bulk oxide glasses at room temperature, it gave a median 0.8 of the measured value, and 0.65 to 1.1 for eight in ten. About a quarter of those were measured as diffusivities, which we multiplied by our own heat capacities. For 19 oxide and nitride films the median was 0.8 too, but that range was 0.5 to 1.6, and it predicted the changes between one laboratory's films no better than assuming none. In–Zn and In–Ga–Zn oxides read 0.45 to 0.75, and no oxide of Hf or Zr could be checked. Other temperatures are nearly unchecked, and the cold values can be much lower still, as Si₃N₄'s was at 100 K.", "at_300_k_w_per_m_k": 0.776, "along_x_y_and_z_at_300_k_w_per_m_k": [0.786, 0.816, 0.728], "by_temperature_w_per_m_k": {"100 K": 0.4, "150 K": 0.547, "200 K": 0.649, "250 K": 0.723, "300 K": 0.776, "400 K": 0.846, "500 K": 0.885, "600 K": 0.91}}, "dielectric_response": {"method": "Perturbation theory in r²SCAN+rVV10 by our DFT code, on a shifted 2×2×2 mesh, with the ions' part from the harmonic modes at Γ. One soft mode can dominate that part in a cell.", "known_error": "These weren't themselves checked against measurements. In 356 oxide cells both constants were a median 2% above those of a method in VASP, whose static constant erred by about 25% against measured oxides. That one was 1.6 to 1.8 times too high for five of nine films with much La or Zr, and only 0.4 to 0.6 of the four highest measured constants, those of Nb₂O₅, SrTa₂O₆, LaLuO₃ and a bismuth borate.", "electronic_dielectric_constant": 4.63, "static_dielectric_constant": 25.5, "mean_born_charges_e": {"Nb": 6.33, "O": -2.62, "Ta": 6.76}}, "run_times": ["r²SCAN+rVV10 relaxation, perturbation theory with a field and Allen–Feldman sums in our DFT code (98 atoms): 640 s on 16 vCPUs (AMD EPYC)."]}